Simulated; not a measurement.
{"material": "A free film of anatase (I4₁/amd) TiO2 with (101) faces, 6 layers of cations thick, at its crystal's own lattice, bare", "series": ["A free film of anatase (I4₁/amd) TiO2 with (101) faces, at its crystal's own lattice, bare. What changes is the thickness.", "A free film of anatase (I4₁/amd) TiO2 with (101) faces, 6 layers of cations thick, at its crystal's own lattice, bare. What changes is the cell, in which a larger one allows more reconstructions."], "method": "Plane-wave PAW DFT in VASP 6.6.1, with static nuclei and a 600 eV cutoff, on a neutral periodic film of Ti12O24 with 14 Å of vacuum and a dipole correction. It was cut from the crystal's r²SCAN+rVV10 structure (indexed on a cell of 3.775, 3.775 and 9.530 Å at 90.0°, 90.0° and 90.0°), with a face of 3.775 × 5.462 Å at 69.8°. Energies are on a 2×3 k-mesh that is shifted off Γ. Levels are on a 4×2 one with Γ, which can miss a band's edge, and so are HSE06's energies, as differences from r²SCAN+rVV10's. One-shot HSE06 is HSE06's energy and levels on r²SCAN+rVV10's orbitals, without self-consistency. There is no vibrational energy, substrate or electrode. The learned potential PET-MAD, with an electrostatic term of ours, relaxed 234 arrangements of a face on 2 cuts of the crystal, with the inside held, and then 15 whole films. With its steps, r²SCAN+rVV10 relaxed 1 structure. No larger cell was searched, and no other phase unless the film fell into it. Every atom was free, with no symmetry. The other functionals' values are single points on that structure and on its crystal's. Quantum ESPRESSO's are from its version 7.5, on PseudoDojo's norm-conserving files at 90 Ry. By our own marks, a film keeps its phase if at most a twentieth of its middle layers' bonds break, as few are new, and as vectors they lie within 0.35 Å of the crystal's on average. A bond that moves by over 1.2 Å counts as broken.", "known_errors": ["r²SCAN+rVV10's bare surface energies, as means over Wulff shapes, against 17 measured on oxides, nearly all by calorimetry on powders: 28% off on average (our mark is 25%), and 7 are too large in size; the changes between them are 79% off (mark 50%), and 37 of 49 go the right way. This missed our marks. The measurements disagree too: monoclinic ZrO2 has 3.45 J/m² by its heat of solution (Radha et al., 2009), and 1.93 by that of adsorbing water (Drazin and Castro, 2015).", "r²SCAN+rVV10's shifts of the outer atoms, against 18 from diffraction on TiO2, Al2O3, MgO and ZnO: 64% off on average (our mark is 40%), and 12 are too large in size; 16 of 18 have the right sign. This missed our marks.", "The crystals' ionisation energies in HSE06, one-shot or self-consistent, against 9 from photoemission on oxides and GaN: 7% off on average (our mark is 10%), and 3 are too large in size; the changes between them are 71% off (mark 50%), and 24 of 27 go the right way. This missed our marks.", "A search with twice the effort, from another seed, found a lower form, by over 0.02 J/m², in 0 of 40 bare films that keep their phase. The largest gain was 0.00 J/m², or 0% of their mean surface energy.", "The records give the forms so found, but a film with no such start may have missed as much.", "In PBEsol, Quantum ESPRESSO's energies for each area differ from VASP's by 1.1% on average, in 82 of our bare films.", "On average over the 83 of our bare TiO2 films that had both, one-shot HSE06 differs from self-consistent HSE06 by 1.2% in the energy for each area, -0.04 eV (-0.4%) in the ionisation energy and +0.40 eV (+10.1%) in the gap.", "All these functionals put the anatase, brookite and α-PbO₂-type crystals under rutile, but calorimetry has the first two 27 and 7 meV per cation over it (Ranade et al., 2002), so comparisons of TiO2's phases are biased against rutile."], "thickness_at_the_crystal's_density_nm": 2.11, "r²SCAN+rVV10_phase": "Of the 30 bonds that its middle has as cut, it has broken 0, and it has made 0 new. As vectors they lie 0.06 Å from the crystal's. The coordination there is 6.0. So it keeps its phase.", "energies": {"about": "The film's energy over that of its crystal, for the area of its two faces, so it's their mean.", "surface_energy_J_per_m2": {"r²SCAN+rVV10": 0.859, "r²SCAN": 0.68, "PBEsol": 0.599, "LDA": 0.798, "one-shot HSE06": 0.591, "HSE06": 0.602, "PBEsol in Quantum ESPRESSO": 0.622, "spread_as_percent_of_the_main_value": 31}, "the_compound's_usual_phase": "rutile (P4₂/mnm)", "the_film's_energy_over_that_phase's_crystal_meV_per_cation": {"r²SCAN+rVV10": 168.5, "r²SCAN": 94.4, "PBEsol": 57.0, "LDA": 124.7, "one-shot HSE06": 28.4, "HSE06": 29.5}, "its_own_crystal's_part_of_that_meV_per_cation": {"r²SCAN+rVV10": -4.3, "r²SCAN": -42.5, "PBEsol": -63.4, "LDA": -35.8, "one-shot HSE06": -90.5, "HSE06": -91.7}}, "r²SCAN+rVV10_stress": {"about": "The film's stress beyond its crystal's, as the mean of its two faces. It's positive where a face would shrink, and x is along the cell's first axis.", "surface_stress_N_per_m": {"xx": 2.34, "yy": 0.47, "xy": 0.0}}, "levels_eV": {"the_top's_vacuum_over_the_bottom's": {"r²SCAN+rVV10": -0.02, "r²SCAN": -0.02, "PBEsol": -0.01, "LDA": -0.01, "HSE06": -0.02}, "about_the_edges": "Against the vacuum beside each face. The film's own edges are its last filled and first empty levels, wherever in the film they lie. The crystal's edges are those of the bulk, placed by the mean potential at the middle layers' cations, so they leave out surface states and confinement.", "the_film's_own_edges": {"r²SCAN+rVV10": {"top": {"ionisation_energy": 7.69, "electron_affinity": 5.09}, "bottom": {"ionisation_energy": 7.7, "electron_affinity": 5.1}, "gap": 2.6}, "one-shot HSE06": {"top": {"ionisation_energy": 8.38, "electron_affinity": 4.27}, "bottom": {"ionisation_energy": 8.39, "electron_affinity": 4.28}, "gap": 4.11}, "HSE06": {"top": {"ionisation_energy": 8.41, "electron_affinity": 4.69}, "bottom": {"ionisation_energy": 8.43, "electron_affinity": 4.71}, "gap": 3.72}}, "the_crystal's_edges": {"r²SCAN+rVV10": {"top": {"ionisation_energy": 7.73, "electron_affinity": 5.18}, "bottom": {"ionisation_energy": 7.74, "electron_affinity": 5.2}, "gap": 2.54}, "one-shot HSE06": {"top": {"ionisation_energy": 8.42, "electron_affinity": 4.37}, "bottom": {"ionisation_energy": 8.44, "electron_affinity": 4.38}, "gap": 4.05}, "HSE06": {"top": {"ionisation_energy": 8.46, "electron_affinity": 4.79}, "bottom": {"ionisation_energy": 8.48, "electron_affinity": 4.81}, "gap": 3.67}}}, "r²SCAN+rVV10_structure": {"about": "Coordinations are Hoppe's effective ones, with their weighted bond lengths. An anion's charge is Bader's, with its hydrogens'. A face's anions are those down to 1.2 Å under its outer layer of cations.", "space_group_within_0.05_A": "C2/m", "its_cut_leaves_two_like_faces": true, "the_crystal": {"coordination": 6.0, "bond_A": 1.945, "bader_charge_e": 2.36, "anions": ["4 O on 3 cations at 1.95 Å, -1.18 e"]}, "layers_of_cations_from_the_top": {"coordination": [5.1, 5.9, 6.0, 6.0, 5.9, 5.1], "bond_A": [1.918, 1.943, 1.944, 1.944, 1.943, 1.918], "bader_charge_e": [2.3, 2.35, 2.36, 2.36, 2.35, 2.3]}, "spacings_between_them_A": [3.519, 3.498, 3.498, 3.498, 3.519], "their_changes_from_the_crystal's_percent": [0.3, -0.3, -0.3, -0.3, 0.3], "each_face's_anions_and_any_foreign_ones_inside": {"top": ["1 O on 2 cations at 1.83 Å, -1.03 e", "2 O on 3 cations at 1.97 Å, -1.21 e"], "bottom": ["1 O on 2 cations at 1.83 Å, -1.03 e", "2 O on 3 cations at 1.97 Å, -1.21 e"]}, "cell_A": [[3.775, 0.0, 0.0], [1.887, 5.125, 0.0], [0.0, 0.0, 33.8]], "fractional_positions": {"O": "0.3586 0.2841 0.7931; 0.0645 0.8724 0.7738; 0.7062 0.5891 0.7516; 0.4230 0.1554 0.7230; 0.2040 0.5938 0.6908; 0.9142 0.1733 0.6635; 0.5599 0.8819 0.6472; 0.2724 0.4564 0.6203; 0.0586 0.8840 0.5868; 0.7716 0.4573 0.5601; 0.4163 0.1679 0.5435; 0.1299 0.7401 0.5169; 0.9166 0.1665 0.4831; 0.6302 0.7386 0.4565; 0.2749 0.4492 0.4399; 0.9882 0.0226 0.4132; 0.7744 0.4502 0.3797; 0.4871 0.0246 0.3528; 0.1329 0.7331 0.3365; 0.8431 0.3127 0.3092; 0.6239 0.7511 0.2770; 0.3406 0.3174 0.2484; 0.9824 0.0340 0.2262; 0.6880 0.6223 0.2069", "Ti": "0.5146 0.9723 0.7675; 0.2436 0.5142 0.7513; 0.3746 0.2527 0.6658; 0.0961 0.8094 0.6447; 0.2339 0.5330 0.5632; 0.9531 0.0940 0.5403; 0.0932 0.8125 0.4597; 0.8127 0.3735 0.4368; 0.9507 0.0971 0.3553; 0.6726 0.6539 0.3342; 0.8031 0.3922 0.2488; 0.5324 0.9341 0.2325"}}, "run_times": ["a search of the faces with the learned potential PET-MAD, 3 runs (36 atoms): 111 to 369 s each on 16 vCPUs (AMD EPYC, Intel Xeon).", "relaxations with the learned potential PET-MAD (36 atoms): 28 s on 8 vCPUs (Intel Xeon).", "a film's PBEsol single point in Quantum ESPRESSO (36 atoms): 606 s on 16 vCPUs (AMD EPYC).", "a crystal's PBEsol single point in Quantum ESPRESSO (6 atoms): 24 s on 8 vCPUs (Intel Xeon)."]}